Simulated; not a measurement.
{"formula": "Ag3CuCl4", "space_group": "I-42m", "property": "Bader charges", "method": {"name": "r²SCAN+rVV10, with Bader's analysis of the density", "program": "our DFT code", "known_error": "In our tests on over 100 crystals, our DFT code's and VASP's mean charges of an element differed by 0.01 e in the median, and by about 0.3 e at most, in perchlorates, where our DFT code's match a calculation with all the electrons."}, "notes": ["A Bader charge is not an oxidation state: in a salt it's usually smaller, and in an alloy it also counts how the atoms share the space.", "Our own script averages the atoms' charges, and gives any maximum of the density on a bond between two like atoms of a non-metal or metalloid to those atoms.", "The remaining notes are on the crystal's structure and ground state.", "r²SCAN binds monovalent Cu in halides too weakly against divalent Cu and the metal, by 0.3 to 0.5 eV for each Cu atom in our tests against measurement. So it makes the real CuCl, CuBr and CuI unstable, and halides with less Cu too stable.", "r²SCAN+rVV10 puts Cu's and Ag's filled d levels too high, so such a compound's gap is typically 1 to 2 eV too narrow, and can close."], "caution": "The crystal's structure or ground state is in some doubt; see the notes after the results.", "values": {"mean_charges_e": {"Ag": 0.6, "Cu": 0.66, "Cl": -0.61}, "mean_basin_volumes_Å3": {"Ag": 19.8, "Cu": 14.1, "Cl": 23.0}}, "structure": {"cell": {"a": 6.698, "c": 7.388}, "sites": [["Ag", "2a", 0, 0, 0], ["Ag", "4d", 0, 0.5, 0.25], ["Cu", "2b", 0, 0, 0.5], ["Cl", "8i", 0.2326, 0.2326, 0.3921]], "relaxed_in": "r²SCAN+rVV10", "starting_structure": "a calculated one from the Alexandria database"}, "ground_state": {"method": "r²SCAN+rVV10", "program": "our DFT code", "energy_above_hull_meV_per_atom": 64, "magnetic_order": "none"}, "notes_on_the_results": {"notes": ["The remaining notes are on the crystal's structure and ground state.", "The crystal's relaxation moved far from the starting structure.", "Another structure of this formula, one from Alexandria in space group Pmn2_1, lies 5 meV per atom below the crystal."]}, "run_times": {"this_property": ["Our DFT code, r²SCAN+rVV10 single point with Bader charges (8 atoms, 6×6×6 k-mesh): 25 s on 4 vCPUs (Intel Xeon)."]}}